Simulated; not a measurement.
{"formula": "Mg3FeO4", "space_group": "P-1", "property": "band gap", "method": {"name": "HSE06, without phonons or spin–orbit coupling", "program": "dft", "known_error": "In our tests on 44 magnetic insulators of 3d metals, HSE06 missed the measured gap, mostly an edge of absorption, by 0.7 eV on average, and was usually too wide."}, "notes": ["Whether the gap is direct is judged in the zone of the magnetic cell, which is twice as large as the crystal's primitive cell and folds its bands.", "Excitations within a partly filled d shell can absorb light far below this gap.", "The remaining notes are on the crystal's structure and ground state.", "r²SCAN+U can choose the wrong magnetic order, or give one to a crystal that really has none.", "With a U, an order of the d orbitals can distort a crystal far more than it really does."], "caution": "The crystal's structure or ground state is in some doubt; see the notes after the results.", "structure": {"cell": {"a": 2.995, "b": 4.239, "c": 6.015, "alpha": 90.36, "beta": 90.79, "gamma": 90.31}, "sites": [["Mg", "1a", 0, 0, 0], ["Mg", "2i", 0.4996, 0.5022, 0.2481], ["Fe", "1b", 0, 0, 0.5], ["O", "1c", 0, 0.5, 0], ["O", "1g", 0, 0.5, 0.5], ["O", "2i", 0.4896, 0.9971, 0.7593]], "relaxed_in": "r²SCAN+U (U = 2.5 eV on Fe)", "starting_structure": "a calculated one from the Open Quantum Materials Database"}, "values": {"band_gap_eV": 3.33, "gap_type": "indirect", "least_direct_gap_eV": 3.61, "sizes_of_the_largest_moments_within_atomic_spheres_μB": {"Fe": 3.46}}, "ground_state": {"method": "r²SCAN+U", "program": "dft", "energy_above_hull_meV_per_atom": 14, "band_gap_eV": 2.92, "magnetic_order": "antiferromagnetic"}, "notes_on_the_results": {"notes": ["The remaining notes are on the crystal's structure and ground state.", "The crystal's structure is within 0.1 Å of space group P2/m.", "The crystal's relaxation began in space group Pmmm with 8 atoms in the primitive cell, and didn't keep that symmetry.", "The lowest calculated mixture of competing phases rests on the fitted energy of Fe, with which that metal's compounds are usually off by 0.1 eV for each of its atoms, and seldom by over 0.3. Alloys and other metal-rich compounds of Fe are left out in r²SCAN+U, and one of them might lower the mixture."]}, "run_times": {"this_property": ["HSE06 single point with band energies, 2 runs (16 atoms, 48 k-points, bands at 6 k-points, spin-polarised): 31 to 44 s each on 16 vCPUs.", "PBEsol+U single point, 2 runs (16 atoms, 20 k-points, spin-polarised): 6 to 7 s each on 4 vCPUs.", "PBEsol+U search for the lowest filling of the orbitals (16 atoms, 20 k-points, spin-polarised, light settings): 6 s on 4 vCPUs (AMD EPYC).", "Together these used 21 vCPU-minutes."]}}